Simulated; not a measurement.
{"formula": "LaNbO4", "space_group": "C2/c", "property": "phonon spectrum", "method": {"name": "harmonic phonons by finite displacements in r²SCAN", "program": "The DFT code for the forces and phonopy 4.13 for the interpolation, with our own scripts for the force constants and sums", "known_error": "In our tests of r²SCAN on insulators without moments, the highest optical frequency at Γ, without any longitudinal shift, was typically 1.3% from the measured one (91 crystals) and the entropy at 298 K 1.2% (62), with nine in ten within about 6 and 4%, but one soft polar mode was 30% too low."}, "notes": ["The force constants are from frozen waves at 6 distinct wavevectors, on a superlattice that is at least 10 Å across.", "The LO–TO splitting is from Born charges and ε∞ found by perturbation theory with r²SCAN.", "The optical frequencies at Γ are without the shift of the longitudinal modes.", "The sums over the modes are given whether or not the crystal survives to each temperature, and leave out anharmonicity and thermal expansion.", "An instability between the calculated wavevectors could be missed, as could a weak one to a uniform strain.", "The Debye temperature is that of a Debye spectrum with the same mean frequency, and can lie far from the usual one, which rests on the sound waves.", "The dispersion's lines are in the reciprocal axes of the conventional cell, and run from Γ up to the wave that doubles the primitive cell. A point with * is interpolated, which is least sure for the lowest branches, and can make a real mode imaginary. At ζ = 0 the longitudinal modes have their shift for that direction.", "Wavevectors q are in the reciprocal axes of the conventional cell.", "The remaining notes are on the crystal's structure and ground state.", "In a wide-gap oxide of Ti, V, Nb, Ta, Mo or W, the gap in r²SCAN is typically 0 to 15% below the measured edge of absorption, by our tests."], "structure": {"cell": {"a": 7.4, "b": 11.562, "c": 5.24, "beta": 131.51}, "sites": [["La", "4e", 0, 0.1287, 0.25], ["Nb", "4e", 0, 0.6069, 0.25], ["O", "8f", 0.1496, 0.2949, 0.6601], ["O", "8f", 0.2385, 0.4665, 0.1791]], "relaxed_in": "r²SCAN", "starting_structure": "a measured one from the Crystallography Open Database"}, "values": {"has_imaginary_modes": false, "highest_frequency_cm-1": 827, "optical_frequencies_at_gamma_cm-1": [92, 101, 110, 123, 151, 159, 161, 171, 177, 195, 199, 214, 221, 258, 277, 310, 312, 321, 335, 343, 385, 396, 411, 415, 494, 596, 621, 628, 647, 666, 667, 789, 803], "highest_longitudinal_frequency_at_gamma_cm-1": 827, "frequencies_at_zone_boundary_cm-1": {"q = (1/2, 1/2, 0)": [48, 88, 103, 107, 118, 129, 132, 134, 155, 168, 176, 178, 186, 202, 214, 216, 257, 285, 294, 326, 339, 343, 360, 391, 400, 405, 433, 448, 608, 627, 634, 639, 702, 774, 800, 805], "q = (1, 0, 0)": [53, 65, 78, 94, 95, 106, 110, 136, 141, 157, 158, 170, 183, 217, 225, 226, 245, 287, 306, 308, 348, 376, 382, 386, 393, 394, 430, 468, 596, 625, 658, 664, 704, 727, 798, 819], "q = (1/2, 1/2, 1/2)": [64, 88, 94, 108, 121, 131, 148, 152, 155, 168, 171, 184, 201, 202, 221, 242, 276, 296, 297, 309, 347, 350, 357, 395, 402, 402, 417, 438, 606, 615, 637, 646, 681, 788, 791, 819], "q = (0, 0, 1/2)": [75, 75, 108, 108, 120, 120, 138, 138, 180, 180, 188, 188, 198, 198, 234, 234, 289, 289, 301, 301, 339, 339, 361, 361, 404, 404, 431, 431, 612, 612, 658, 658, 719, 719, 797, 797], "q = (1, 0, 1/2)": [83, 83, 92, 92, 117, 117, 135, 135, 177, 177, 186, 186, 197, 197, 225, 225, 285, 285, 309, 309, 339, 339, 379, 379, 406, 406, 431, 431, 620, 620, 639, 639, 723, 723, 801, 801]}, "dispersion_cm-1": {"(ζ, 0, 0)": {"ζ = 0": [0, 0, 0, 96, 101, 110, 123, 151, 161, 171, 173, 178, 195, 214, 221, 241, 258, 277, 312, 321, 335, 336, 358, 385, 396, 411, 415, 494, 621, 622, 628, 666, 667, 789, 795, 803], "ζ = 1/2*": [56, 76, 98, 112, 121, 124, 135, 139, 151, 167, 173, 177, 195, 197, 209, 235, 236, 281, 297, 326, 336, 359, 375, 377, 396, 405, 433, 446, 610, 623, 636, 638, 709, 770, 797, 807], "ζ = 1": [53, 65, 78, 94, 95, 106, 110, 136, 141, 157, 158, 170, 183, 217, 225, 226, 245, 287, 306, 308, 348, 376, 382, 386, 393, 394, 430, 468, 596, 625, 658, 664, 704, 727, 798, 819]}, "(0, ζ, 0)": {"ζ = 0": [0, 0, 0, 92, 101, 110, 123, 159, 160, 161, 171, 177, 195, 199, 221, 252, 275, 277, 310, 312, 321, 335, 343, 385, 396, 411, 451, 498, 596, 628, 647, 666, 667, 744, 803, 817], "ζ = 1/2*": [31, 45, 71, 84, 102, 106, 114, 142, 146, 161, 168, 173, 188, 214, 220, 243, 258, 287, 296, 316, 340, 342, 364, 387, 395, 407, 442, 483, 595, 626, 653, 666, 683, 739, 800, 819], "ζ = 1": [53, 65, 78, 94, 95, 106, 110, 136, 141, 157, 158, 170, 183, 217, 225, 226, 245, 287, 306, 308, 348, 376, 382, 386, 393, 394, 430, 468, 596, 625, 658, 664, 704, 727, 798, 819]}, "(0, 0, ζ)": {"ζ = 0": [0, 0, 0, 101, 110, 112, 123, 151, 161, 170, 171, 188, 195, 214, 221, 226, 258, 277, 312, 312, 321, 335, 373, 385, 396, 411, 415, 494, 621, 628, 646, 666, 667, 789, 797, 803], "ζ = 1/4*": [41, 63, 106, 112, 123, 129, 139, 145, 156, 158, 173, 192, 209, 221, 222, 232, 235, 288, 300, 317, 322, 334, 375, 386, 394, 405, 416, 457, 610, 644, 646, 653, 676, 779, 797, 799], "ζ = 1/2": [75, 75, 108, 108, 120, 120, 138, 138, 180, 180, 188, 188, 198, 198, 234, 234, 289, 289, 301, 301, 339, 339, 361, 361, 404, 404, 431, 431, 612, 612, 658, 658, 719, 719, 797, 797]}}, "density_of_states": {"bin_width_cm-1": 50, "percent_of_modes": [1, 7, 14, 14, 9, 6, 8, 9, 8, 1, 0, 1, 9, 4, 2, 5, 3]}, "mean_frequency_cm-1": 340, "mean_frequency_by_element_cm-1": {"La": 138, "Nb": 260, "O": 411}, "debye_temperature_of_the_mean_frequency_K": 653, "widest_gap_cm-1": 97, "branch_groups": [{"branches": 28, "range_cm-1": [0, 498], "kinetic_energy_percent": {"O": 61, "La": 21, "Nb": 17}}, {"branches": 8, "range_cm-1": [595, 827], "kinetic_energy_percent": {"O": 86, "Nb": 14}}], "zero_point_energy_meV_per_atom": 63.3, "vibrational_free_energy_meV_per_atom": {"50 K": 63, "100 K": 61, "200 K": 50, "298 K": 32, "600 K": -61, "1000 K": -241}, "vibrational_entropy_J_per_K_mol_atoms": {"50 K": 1.6, "100 K": 5.9, "200 K": 14.5, "298 K": 21.6, "600 K": 36.7, "1000 K": 48.9}, "isochoric_heat_capacity_J_per_K_mol_atoms": {"50 K": 3.6, "100 K": 9.1, "200 K": 15.9, "298 K": 19.4, "600 K": 23.2, "1000 K": 24.3}, "isochoric_specific_heat_at_298_K_J_per_g_K": 0.394, "mean_on_site_force_constant_N_per_m": {"La": 191, "Nb": 614, "O": 200}, "rms_displacement_along_one_axis_at_298_K_Å": {"La": 0.076, "Nb": 0.077, "O": 0.099}, "rms_displacement_along_one_axis_at_0_K_Å": {"La": 0.033, "Nb": 0.035, "O": 0.06}, "rms_displacement_by_axis_at_298_K_Å": {"La": {"a": 0.077, "b": 0.076, "c": 0.081}, "Nb": {"a": 0.078, "b": 0.088, "c": 0.072}, "O": {"a": 0.103, "b": 0.099, "c": 0.101}}}, "measured": ["The measured highest Raman-active phonon that isn't an LO mode is 803 cm⁻¹, at room temperature, by Raman spectroscopy, on a polycrystal (Kumar et al., arXiv:2307.00454, 2023).", "A measured frequency includes anharmonicity, which a harmonic one leaves out, and a mode that the measurement doesn't see can lie higher.", "Measured: highest zone-centre phonon 803.4 cm⁻¹ (monoclinic fergusonite, powder, 300 K, Raman spectroscopy)."], "ground_state": {"method": "r²SCAN", "program": "dft", "energy_above_hull_meV_per_atom": 0, "magnetic_order": "none"}, "notes_on_the_results": {"notes": ["The zone's boundary is listed only where a wave doubles the cell. The softest mode there has 42% of its kinetic energy on La, 32% on Nb and 26% on O. O moves furthest."]}, "run_times": {"this_property": ["r²SCAN single point, 85 runs: from 16 s (12 atoms, 64 k-points) to 73 s (24 atoms, 32 k-points) on 4 vCPUs, summing to 55 min.", "r²SCAN DFPT permittivity and Born charges with their ground state (12 atoms, 60 k-points, 96-point k-mesh for the field's response in a reduced basis): 71 s on 16 vCPUs (AMD EPYC).", "phonopy, phonon spectrum and thermal properties from given force constants (12 atoms): 16 s on 4 vCPUs (Intel Xeon).", "phonopy, phonon density of states from given force constants (12 atoms): 10 s on 4 vCPUs (Intel Xeon).", "phonopy, phonon dispersion from given force constants (12 atoms): 1 s on 4 vCPUs (Intel Xeon).", "Together these used 4.0 vCPU-hours."]}}